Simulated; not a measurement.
{"formula": "BaTeF", "space_group": "C2/m", "property": "band gap under pressure", "method": {"name": "r²SCAN+rVV10, from cells of slightly less and more volume with the shape and atoms relaxed, at 0 K", "program": "dft", "known_error": "In our tests of r²SCAN on nine mostly stiff crystals without moments, the gap's dE/d ln V was on average 1.0 eV from the measured one and its dE/dP 7 meV per GPa, though a soft crystal's error per GPa can be many times that."}, "notes": ["The slopes leave out spin–orbit coupling, which can change them.", "The remaining notes are on the crystal's structure and ground state.", "The gap in r²SCAN+rVV10 is typically 20 to 30% too narrow, by our tests."], "caution": "Some of these results are doubtful; see the notes after them.", "structure": {"cell": {"a": 6.552, "b": 6.622, "c": 7.82, "beta": 102.62}, "sites": [["Ba", "4i", 0.2177, 0, 0.8233], ["Te", "4i", 0.332, 0, 0.3616], ["F", "4g", 0, 0.2354, 0]], "relaxed_in": "r²SCAN+rVV10", "starting_structure": "a guess, made by putting other elements into another crystal's structure, and relaxing or resizing it with learned potentials"}, "values": {"gap_slope_with_pressure_meV_per_GPa": -8.1, "gap_slope_with_log_volume_eV": 0.31, "least_direct_gap_slope_with_log_volume_eV": 1.36, "hydrostatic_bulk_modulus_GPa": 38.2}, "ground_state": {"method": "r²SCAN+rVV10", "program": "dft", "energy_above_hull_meV_per_atom": 30, "band_gap_eV": 1.63, "band_gap_with_spin_orbit_eV": 1.53, "magnetic_order": "none"}, "notes_on_the_results": {"notes": ["With 2% less and more volume (steps of 0.02 in ln V), and the shape and atoms relaxed, the pressure changes by +0.81 and −0.71 GPa, which is a bulk modulus of 38.2 GPa. Each 1% of volume changes a by 0.21%, b by 0.16% and c by 0.64%, and the angles too.", "The r²SCAN+rVV10 gap changes by −7 meV when squeezed and by +5 meV when stretched, so dE/d ln V is 0.31 eV and dE/dP is −8.1 meV per GPa.", "The least direct gap changes by −28 meV when squeezed and by +27 meV when stretched, so its dE/d ln V is 1.36 eV and its dE/dP is −35.6 meV per GPa.", "A slope of under 1 eV in the volume is within the method's error, so even its sign is unsure."]}, "run_times": {"this_property": ["r²SCAN+rVV10 relaxation in a fixed cell, 7 runs (6 atoms, 240 k-points): from 9 s (3 steps) to 13 s (5 steps) on 16 vCPUs (AMD EPYC), summing to 76 s.", "r²SCAN+rVV10 single point with band energies, 3 runs (6 atoms, 50 k-points): from 9 s (bands at 56 k-points) to 10 s (bands at 55 k-points) on 4 vCPUs (Intel Xeon), summing to 29 s.", "Together these used 22 vCPU-minutes."]}}